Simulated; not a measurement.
{"formula": "YIrIn4", "space_group": "Cmcm", "property": "relaxed structure and formation energy", "method": {"name": "r²SCAN", "program": "dft", "known_error": "On alloys and other crystals with few anions or none in our tests, it missed measured formation enthalpies by 0.05 eV per atom and volumes by 1.5% on average. Its competing phases and elements may have used any of our builds. Put on one zero, their energies agreed within 0.13 meV per atom in nine of ten, but about one magnetic run in fifty ended in another state."}, "notes": ["A learned potential took the relaxation's first steps, and DFT finished it. No distortion of lower symmetry was looked for, except any that an order of spins or orbitals brings, so the crystal may be unstable against one.", "The values with spin–orbit coupling rest on a further run, with no atom moved. All the others leave it out.", "The hull is built from a list of measured and predicted phases of these elements, in the same method. Most of those were relaxed by a learned potential and then loosely by DFT, which in a few left the potential's cell as it was.", "In our tests the cohesive energies of 22 transition metals missed by 0.4 eV per atom on average, and a compound carries its elements' errors in proportion.", "The states at the Fermi level are averaged over about 0.1 eV.", "A label such as In1 counts that element's sites, in the structure's order.", "The formation energy is relative to hcp Y (ferromagnetic in r²SCAN, unlike the real metal; the moments lower that metal by about 40 meV per Y atom), fcc Ir and tetragonal In.", "Our list of phases has no other structure of this formula, so none was compared."], "values": {"formation_energy_eV_per_atom": -0.491, "energy_above_hull_meV_per_atom": 33, "cohesive_energy_eV_per_atom": 3.96, "band_gap_eV": 0.0, "states_at_fermi_level_per_eV_per_atom": 0.34, "unenhanced_sommerfeld_coefficient_mJ_per_K2_per_mol_of_atoms": 0.8, "density_g_per_cm3": 8.97, "volume_Å3_per_atom": 22.85, "magnetic_order": "none", "formation_energy_with_spin_orbit_eV_per_atom": -0.489, "band_gap_with_spin_orbit_eV": 0.0, "states_at_fermi_level_with_spin_orbit_per_eV_per_atom": 0.34, "dimensions_of_bonding": 3, "is_polar": false, "nearest_neighbours_Å": {"Ir–In": 2.7, "In–In": 3.02, "Y–Ir": 3.14}, "neighbours": {"Y": "2 Ir at 3.14 Å and 11 In at 3.26 to 3.63 Å", "Ir": "7 In (3 at 2.70 and 4 at 2.78 Å) and 2 Y at 3.14 Å", "In1": "6 In (2 at 3.02 and 4 at 3.10 Å) and 4 Y at 3.63 Å", "In2": "1 Ir at 2.70 Å, 8 In (4 at 3.10 and 4 at 3.29 Å) and 1 Y at 3.26 Å", "In3": "3 Ir (1 at 2.70 and 2 at 2.78 Å), 6 In at 3.02 to 3.29 Å and 3 Y (2 at 3.27 and 1 at 3.39 Å)"}, "lowest_mixture_of_other_formulas": [{"formula": "YIrIn5", "space_group": "P4/mmm", "share_of_atoms": 0.778, "formation_energy_eV_per_atom": -0.482, "structure_is_by_analogy": true}, {"formula": "YIrIn2", "space_group": "Cmcm", "share_of_atoms": 0.222, "formation_energy_eV_per_atom": -0.673, "structure_is_by_analogy": true}], "energy_above_that_mixture_meV_per_atom": 33}, "structure": {"cell": {"a": 4.383, "b": 16.41, "c": 7.625}, "sites": [["Y", "4c", 0, 0.367, 0.25], ["Ir", "4c", 0, 0.7298, 0.25], ["In", "4a", 0, 0, 0], ["In", "4c", 0, 0.5654, 0.25], ["In", "8f", 0, 0.1826, 0.0493]], "relaxed_in": "r²SCAN", "before_relaxation": {"source": "a guess, made by putting other elements into a known structure and scaling its cell", "space_group": "Cmcm", "cell": {"a": 4.513, "b": 16.831, "c": 7.348}, "sites": [["Y", "4c", 0, 0.3736, 0.25], ["Ir", "4c", 0, 0.7263, 0.25], ["In", "4a", 0, 0, 0], ["In", "4c", 0, 0.5689, 0.25], ["In", "8f", 0, 0.1848, 0.05]]}}, "notes_on_the_results": {"notes": ["No lower state came from starting with parallel or opposed spins."]}, "run_times": {"relaxation_and_ground_state": ["The learned potential PET-MAD, first guess at the structure, which DFT may not use (12 atoms): 15 s on 4 vCPUs (AMD EPYC).", "r²SCAN single point, 6 runs (12 atoms): from 24 s (144 k-points, light settings) to 58 s (144 k-points, spin-polarised, light settings) on 4 vCPUs (Intel Xeon), summing to 4.0 min.", "r²SCAN single point, 5 runs: from 7 s (12 atoms, 360 k-points) to 24 s (24 atoms, 72 k-points, spin-polarised, light settings) on 16 vCPUs, summing to 73 s.", "r²SCAN relaxation, 2 runs (12 atoms): 13 s (160 k-points, 5 steps) and 22 s (360 k-points, 4 steps) on 16 vCPUs (Intel Xeon).", "r²SCAN single point with band energies (12 atoms, 162 k-points, bands at 166 k-points): 13 s on 16 vCPUs (Intel Xeon).", "r²SCAN single point with density of states (12 atoms, 80 k-points, 640-point k-mesh for the density of states): 17 s on 16 vCPUs (Intel Xeon).", "r²SCAN+SOC single point with density of states (12 atoms, 80 k-points, 640-point k-mesh for the density of states): 42 s on 16 vCPUs (AMD EPYC).", "Together these used 65 vCPU-minutes."]}}